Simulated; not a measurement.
{"formula": "NaErS2", "space_group": "R-3m", "property": "point defect", "of": {"defect": "interstitial S"}, "method": {"name": "r²SCAN supercell at one k-point, searched from several starting structures in PBEsol, corrected for its size, and set against HSE06's band edges", "program": "VASP 6.6.1, with our DFT code for the band edges and the permittivity, and pydefect 0.10.1 for the correction"}, "notes": ["Charges from +2 to −2 were calculated, in a supercell of 48 atoms whose images lie 10.5 Å apart. There, at one mean-value k-point, away from Γ, VASP relaxed 16 defect structures with PBEsol, and then, with r²SCAN, the best at each charge that the defect held. A relaxation stops, often at its first step in the second functional, once it is predicted to gain under 4 meV more in the first or 8 meV in the second, and that gain is counted. One that runs out of steps may have up to 50 meV left. The size correction (after Kumagai and Oba) uses a static permittivity of 8.4 to 14.3 by axis.", "Aligned by the mean electrostatic potential, HSE06's valence-band top lies 0.37 eV below r²SCAN's, and its conduction-band bottom 0.16 eV above r²SCAN's, whose gap is 2.72 eV with the supercell's settings. The 4f electrons of Er are held in the core, so any band edge, level or trapping that they would bring is left out. Unless it is said below, a deep level stays put while those edges move, so its depth changes by that edge's shift.", "The remaining notes are on the crystal's structure and ground state.", "Er is calculated as trivalent, with its 4f electrons held in the core, so their moment and levels are left out. Its PAW file is pslibrary's, regenerated with an added f projector that was set by agreement with VASP.", "The gap in r²SCAN is usually too narrow, but the 4f levels that are left out, above all Pr's and Tb's, can really lie inside a wide gap, and make the real one narrower still."], "caution": "Some of these results are doubtful; see the notes after them.", "values": {"host_band_gap_eV": 3.25, "stable_charges": [2, 1, 0, -2], "transition_levels": [{"charges": "+2/+1", "above_valence_band_eV": 0.3, "below_conduction_band_eV": 2.95}, {"charges": "+1/0", "above_valence_band_eV": 0.55, "below_conduction_band_eV": 2.71}, {"charges": "0/-2", "above_valence_band_eV": 3.07, "below_conduction_band_eV": 0.18}], "formation_energy_with_fermi_level_at_valence_band_top_eV": {"+2": 0.92, "+1": 1.22, "0": 1.77, "-2": 7.92}, "formation_energy_with_fermi_level_in_mid_gap_eV": 1.77, "growth_for_these_energies": {"favours_the_defect": "most", "chemical_potentials_from_elements_at_0_K_eV": {"S": 0.0}, "in_equilibrium_with": ["elemental S"]}, "opposite_growth": {"chemical_potentials_from_elements_at_0_K_eV": {"S": -4.13}, "in_equilibrium_with": ["elemental Na", "solid NaEr₄S₅ from Alexandria"], "adds_to_formation_energy_eV": 4.13}, "unpaired_electrons": {"+2": 0, "+1": 1, "0": 0, "-2": 0}}, "structure": {"cell": {"a": 3.931, "c": 19.821}, "sites": [["Na", "3a", 0, 0, 0], ["Er", "3b", 0, 0, 0.5], ["S", "6c", 0, 0, 0.2421]], "relaxed_in": "r²SCAN", "starting_structure": "a measured one from the Crystallography Open Database"}, "ground_state": {"method": "r²SCAN", "program": "our DFT code", "energy_above_hull_meV_per_atom": 0, "magnetic_order_without_4f_moments": "none"}, "notes_on_the_results": {"notes": ["The level (0/−2) takes more than one electron at once (negative U), and there the charge −1 lies 0.43 eV higher with its hole self-trapped (and its self-interaction taken out).", "At a charge of −2, it has 1 Na at 2.41 Å, 3 Er at 2.56 Å and 3 S at 2.77 to 2.79 Å. At a charge of 0, it has 1 S at 2.06 Å, and one S atom has moved 1.1 Å away from it. At a charge of +1, with one unpaired electron and 61% of the atoms' spin on two S, it has 1 S at 2.01 Å, and one S atom has moved 1.0 Å away from it. At a charge of +2, it has 2 S at 2.15 to 2.18 Å and 1 Na at 2.54 Å, and one Na atom has moved 1.0 Å away from it.", "The following capture's numbers are only for information, and aren't settled, since one of its two states is never stable. At a charge of −1 the defect can capture an electron from the conduction-band bottom, which frees 0.61 eV. The atoms then move, by 5.9 amu^½ Å in mass-weighted distance, and give 0.81 eV to phonons, which is more than that, so it gives off no light. Of that relaxation, 0.13 eV is the correction for the cell's size, mostly for the ions' polarisation beyond it. The motion and its forces are only those within the cell. By the forces that set off that motion, the phonons' mean energy is 31 meV, and so the Huang–Rhys factor is 26. The two states' parabolas cross 0.01 eV up, which is the classical barrier to capture without light. Any error in HSE06's gap passes into these energies. This capture is at the level (−1/−2), 2.64 eV above the valence-band top and 0.61 eV below the conduction-band bottom. That isn't among the levels above, since the state at a charge of −1 misses being stable by 0.43 eV where it comes nearest. In that state the hole traps itself. It is shared by two S, which close from 2.77 to 2.55 Å and hold 27% and 15% of its orbital.", "That near the conduction-band bottom, and at so high a charge, (0/−2) may not lie in the gap at all, given the error of the correction for the cell's size.", "With the Fermi level at the valence-band top, the formation energy is 5.28 eV at a charge of −1. By these runs that charge is never stable.", "The level (+2/+1) lies inside r²SCAN's own valence band, and would leave the gap if it moved with that edge to HSE06's. Each charge's spin was chosen at a k-point that splits degenerate levels, and in PBEsol unless another came close there, so a higher one may be the true one. Only its likeliest places were calculated, so a lower one may have been missed. Only the nearest neighbours are listed, so longer bonds may be left out. HSE06 often makes so wide a gap too narrow, by a few tenths of an eV or, in the widest, by over 2 eV, so levels may lie further from one edge or both than is given, and one just inside the true gap may be missed. The edges' error also passes into the formation energies of charged states, and of those with a shallow or localised carrier.", "The remaining notes are on the crystal's structure and ground state.", "Learned potentials relaxed some other structures of this formula and put them higher, and DFT didn't calculate them, so one may still be lower."], "on_the_method": {"known_error": "This sort of defect wasn't checked systematically, but donors' levels deeper than 0.1 eV were 0.4 eV from measured ones on average, and anion vacancies' 0.6 eV; formation energies were 0.5 eV off for Schottky and Frenkel pairs, nearly all in halides, and a like calculation of neutral oxygen vacancies was 0.8 eV off."}}, "run_times": {"this_property": ["Our DFT code, r²SCAN single point (4 atoms, 108 k-points): 6 s on 4 vCPUs (Intel Xeon).", "Our DFT code, HSE06 single point with band energies (4 atoms, 108 k-points, bands at 1 k-point): 15 s on 16 vCPUs (Intel Xeon).", "Our DFT code, r²SCAN single point with band energies (4 atoms, 256 k-points, bands at 4 k-points): 7 s on 4 vCPUs (Intel Xeon).", "Our DFT code, r²SCAN DFPT Γ-point phonons, permittivity and Born charges with their ground state (4 atoms, 108 k-points, 256-point k-mesh for the field's response in a reduced basis, 400-point k-mesh for the sum of the electric susceptibility): 86 s on 4 vCPUs (AMD EPYC).", "pydefect, finite-size charge corrections, 23 runs: 2 to 4 s each on 4 vCPUs (AMD EPYC), summing to 63 s.", "Its runs, timed or not, include those on the perfect crystal, and any on an element, but not those behind its hull of competing phases."]}}